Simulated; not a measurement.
{"formula": "Rb4LiPu3O12", "space_group": "Fmm2", "property": "band gap", "method": {"name": "HSE06, without phonons or spin–orbit coupling", "program": "dft", "known_error": "We have no test on such magnets, and in our tests on four magnetic dioxides of actinides HSE06 missed the measured gap by 0.3 eV on average."}, "notes": ["Spin–orbit coupling, which is left out, splits a partly filled f shell, and may change this gap markedly.", "The remaining notes are on the crystal's structure and ground state.", "A partly filled 5f shell has several states in r²SCAN, and a calculation can end in one that is up to 0.1 eV per atom above the lowest, with another gap and another ranking of the magnetic orders. An order of the 5f electrons can distort a crystal far more here than it really does: in our tests it strained a cubic one by 3.5%.", "r²SCAN puts the filled 5f levels of plutonium too high and the empty ones too low, so the real gap may be much wider than r²SCAN's, as it was by 1.5 to 2 eV in our tests of three dioxides.", "r²SCAN can choose the wrong magnetic order, or give one to a crystal that really has none."], "caution": "The crystal's structure or ground state is in some doubt; see the notes after the results.", "values": {"band_gap_eV": 2.3, "gap_type": null, "least_direct_gap_eV": null, "band_gap_with_spin_orbit_eV": null}, "structure": {"cell": {"a": 8.575, "b": 12.181, "c": 12.207}, "sites": [["Rb", "8b", 0.25, 0.25, 0], ["Rb", "8d", 0.2405, 0, 0.2404], ["Li", "4a", 0, 0, 0.9529], ["Pu", "4a", 0, 0, 0.4963], ["Pu", "8c", 0, 0.2456, 0.7505], ["O", "8b", 0.25, 0.25, 0.2511], ["O", "8c", 0, 0.1198, 0.6183], ["O", "8c", 0, 0.1225, 0.3773], ["O", "8c", 0, 0.1343, 0.8562], ["O", "8c", 0, 0.1466, 0.1457], ["O", "8d", 0.2179, 0, 0.4951]], "relaxed_in": "r²SCAN", "starting_structure": "a calculated one from the Alexandria database"}, "ground_state": {"method": "r²SCAN", "program": "dft", "energy_above_hull_meV_per_atom": 0, "band_gap_eV": 0.59, "band_gap_with_spin_orbit_eV": 0.41, "magnetic_order": "antiferromagnetic", "kind_of_order_is_decided_in_this_method": false}, "notes_on_the_results": {"notes": ["Whether the gap is direct is left open, since the calculated cell, of 40 atoms, is nearly 8 copies of a smaller one, whose bands it folds together.", "HSE06 with spin–orbit coupling isn't set up here for magnets. The change that the coupling makes in r²SCAN would leave a gap of 2.12 eV, but what it does to this partly filled shell there needn't hold in HSE06.", "The remaining notes are on the crystal's structure and ground state.", "The crystal's relaxation began in space group Im-3m with 20 atoms in the primitive cell, and didn't keep that symmetry.", "The ground state's moments on plutonium are the spins alone, without the orbital moments that spin–orbit coupling brings. The real moments on plutonium, and their order, may be quite different, or they may vanish.", "Against the structure on which the magnetic orders were first compared, the lowest one's relaxation shifts atoms by up to 0.52 Å.", "The ground state's band edges weren't searched for again with spin–orbit coupling, so its gap with that may be too wide.", "A run with spin–orbit coupling can settle in several states, so it was started both afresh and from the saved density of a run without the coupling. The start from the density gives the values with the coupling, since it ended 11 meV per Pu atom below the fresh start, which had a gap of 0.37 eV. A further start, from very small moments on Pu, ended no lower. These starts can't rule out a still lower state. Each run that read the density was on the DFT code, and its time includes a repeat of the run that saved it."]}, "run_times": {"this_property": ["HSE06 single point with band energies, 2 runs (40 atoms, 16 k-points, bands at 3 k-points, spin-polarised): 14 to 16 min each on 32 vCPUs.", "PBEsol+U single point, 2 runs (40 atoms, 4 k-points, spin-polarised): 30 to 45 s each on 4 vCPUs (AMD EPYC).", "PBEsol+U search for the lowest filling of the orbitals (40 atoms, 4 k-points, spin-polarised, light settings): 3.8 min on 4 vCPUs (AMD EPYC).", "Together these used 17 vCPU-hours."]}}